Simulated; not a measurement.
{"series": "XPS lines: interstitial H in a stack of Hf₀.₅Zr₀.₅O₂/SiO₂ on Si(001), by its depth at interface 3, the second interface of SiO₂ with Hf₀.₅Zr₀.₅O₂", "what_changes": "its depth. The atom with the hole differs too, as each member says", "about": "These values are gathered from the members' own records, and the series may have further members that aren't given here. A pair of members is compared in the methods that have both. The methods disagree on it if two put it in opposite orders, each by more than any stated margin, and it's otherwise too close to tell if one is within that margin. Signs are counted likewise. A percentage is null where the mean size is within the margin. Agreement between methods doesn't show that they're right.", "quantities": [{"quantity": "the change that the defect makes in an atom's Hf 4f binding energy, in eV, with the defect in charge +1", "methods_and_checks": ["XPS binding energies by ΔSCF in VASP 6.6.1, with plane waves to 420 eV and PAW potentials, in the screened hybrid HSE06, the meta-GGA r²SCAN and the GGA PBEsol, each self-consistent. A binding energy is the total energy with one core electron taken from one atom, less the ground state's, with the atoms held. The valence electrons relax about the hole. The hole is spherical and has no spin, and the other core electrons are frozen, so there are no multiplets, spin–orbit splittings, satellites or widths. The structures were relaxed beforehand in our DFT code's HSE06. The runs have the one k-point (¼, ¼, ¼). The electron leaves the cell, and the hole's periodic images are removed by this study's own solution of Komsa and Pasquarello's model, with the layers' calculated optical permittivities. That leaves a lone hole at its nearest interface, with the thick layer on each side going on for ever, and with any layer of under 8.5 Å between them as it is. No layer has free carriers. The defect has the lowest form that a search found near its site, from starts that were built by rule or proposed by learned potentials. It's named as it was built, and its bonds show what it became. Only a few of the added and near atoms have a hole. Most near ones were picked for a bond to an added atom or for the largest change of their potential in our DFT code, so they aren't typical. Each charge has the spin that a search for lower electronic states found in our DFT code, and keeps it with the hole. Of the charges that stayed at the defect, those given are up to three that HSE06 has lowest as the Fermi level crosses the gap of Si, with the one at its top, and the neutral one of a bare O vacancy. None under −4 was tried, and those over +4 only for some impurities and added protons. The defect's own images are removed by that model too, with static permittivities, and its cell is lined up with the clean stack at the far atoms. Each binding energy is calculated as a difference from the same line in a gas. A shift uses no measured value. The valence edge of Si is its bulk's, at the layer's middle in the clean stack, in each functional's own bands, and a crystal's includes spin–orbit coupling. Its distance from this cell's last filled level is our DFT code's, with r²SCAN's for PBEsol. A measurement from the Fermi level is higher by that level's height over the edge. Against measurements, this study's HSE06 values (r²SCAN's at metals) were off on average by 0.32 eV (28.4%) in 55 shifts of atoms at interfaces or defects (with the right sign in 50 of the 51 of 0.3 eV or more), 0.33 eV (12.1%) in 16 shifts between layers (with the right sign in 16 of the 16 of 0.3 eV or more) and 0.42 eV (42% of a typical shift of 1 eV) in 38 lines counted from another element's or from a metal's Fermi level. Our marks are 25% with nine right signs in ten for each of the first two groups, and 0.5 eV for the third. By those, the first misses. Without GeO₂'s values, whose miss led us to change Ge's PAW file, the first group was 0.29 eV (26.6%) off, and the first misses. 49 more measured values have no calculated one. A measured peak's assignment to a bonding is itself often inferred, and some were measured on another shell, as Ga's and Ge's 3d. As a test of the frozen core, HSE06's shifts between gas molecules were set against all-electron ΔSCF in PySCF: Hf 4f was, on average over 3 shifts, 0.29 eV (21%) too large. Each value is one atom's, in one small model, and atoms of one bonding differ by a few tenths of an eV in a glass. The core is frozen but for the hole."], "members": [{"member": "interstitial H, 4.9 Å into the amorphous Hf₀.₅Zr₀.₅O₂ from interface 2: Hf204, 2.9 Å from the defect's centre, with bonds to five O", "HSE06": 0.2, "r²SCAN": 0.18, "PBEsol": 0.16}, {"member": "interstitial H, 1.4 Å into the amorphous Hf₀.₅Zr₀.₅O₂ from interface 3: Hf123, 5.7 Å from the defect's centre, with bonds to six O", "HSE06": -0.03, "r²SCAN": -0.06, "PBEsol": -0.06}, {"member": "interstitial H, 1.4 Å into the amorphous Hf₀.₅Zr₀.₅O₂ from interface 3: Hf126, 2.8 Å from the defect's centre, with bonds to seven O", "HSE06": 0.53, "r²SCAN": 0.51}, {"member": "interstitial H, 1.0 Å into the amorphous Hf₀.₅Zr₀.₅O₂ from interface 3: Hf204, 3.5 Å from the defect's centre, with bonds to five O", "r²SCAN": 0.21, "PBEsol": 0.19}, {"member": "interstitial H, 2.8 Å into the amorphous SiO₂ from interface 3: Hf266, 4.3 Å from the defect's centre, with bonds to six O", "HSE06": 0.38}]}, {"quantity": "the change that the defect makes in an atom's O 1s binding energy, in eV, with the defect in charge +1", "methods_and_checks": ["XPS binding energies by ΔSCF in VASP 6.6.1, with plane waves to 420 eV and PAW potentials, in the screened hybrid HSE06, the meta-GGA r²SCAN and the GGA PBEsol, each self-consistent. A binding energy is the total energy with one core electron taken from one atom, less the ground state's, with the atoms held. The valence electrons relax about the hole. The hole is spherical and has no spin, and the other core electrons are frozen, so there are no multiplets, spin–orbit splittings, satellites or widths. The structures were relaxed beforehand in our DFT code's HSE06. The runs have the one k-point (¼, ¼, ¼). The electron leaves the cell, and the hole's periodic images are removed by this study's own solution of Komsa and Pasquarello's model, with the layers' calculated optical permittivities. That leaves a lone hole at its nearest interface, with the thick layer on each side going on for ever, and with any layer of under 8.5 Å between them as it is. No layer has free carriers. The defect has the lowest form that a search found near its site, from starts that were built by rule or proposed by learned potentials. It's named as it was built, and its bonds show what it became. Only a few of the added and near atoms have a hole. Most near ones were picked for a bond to an added atom or for the largest change of their potential in our DFT code, so they aren't typical. Each charge has the spin that a search for lower electronic states found in our DFT code, and keeps it with the hole. Of the charges that stayed at the defect, those given are up to three that HSE06 has lowest as the Fermi level crosses the gap of Si, with the one at its top, and the neutral one of a bare O vacancy. None under −4 was tried, and those over +4 only for some impurities and added protons. The defect's own images are removed by that model too, with static permittivities, and its cell is lined up with the clean stack at the far atoms. Each binding energy is calculated as a difference from the same line in a gas, and put on an absolute scale by the measured O 1s at 539.9 eV in H₂O (as given in Huang, J. Chem. Theory Comput., 20, 7990, 2024). A shift uses no measured value. The valence edge of Si is its bulk's, at the layer's middle in the clean stack, in each functional's own bands, and a crystal's includes spin–orbit coupling. Its distance from this cell's last filled level is our DFT code's, with r²SCAN's for PBEsol. A measurement from the Fermi level is higher by that level's height over the edge. Against measurements, this study's HSE06 values (r²SCAN's at metals) were off on average by 0.32 eV (28.4%) in 55 shifts of atoms at interfaces or defects (with the right sign in 50 of the 51 of 0.3 eV or more), 0.33 eV (12.1%) in 16 shifts between layers (with the right sign in 16 of the 16 of 0.3 eV or more) and 0.42 eV (42% of a typical shift of 1 eV) in 38 lines counted from another element's or from a metal's Fermi level. Our marks are 25% with nine right signs in ten for each of the first two groups, and 0.5 eV for the third. By those, the first misses. Without GeO₂'s values, whose miss led us to change Ge's PAW file, the first group was 0.29 eV (26.6%) off, and the first misses. 49 more measured values have no calculated one. A measured peak's assignment to a bonding is itself often inferred, and some were measured on another shell, as Ga's and Ge's 3d. Of the shifts in the first two groups, O's 12 were 0.50 eV (32.1%) off. As a test of the frozen core, HSE06's shifts between gas molecules were set against all-electron ΔSCF in PySCF: O 1s was, on average over 15 shifts, 0.02 eV (1%) off. Each value is one atom's, in one small model, and atoms of one bonding differ by a few tenths of an eV in a glass. The core is frozen but for the hole."], "members": [{"member": "interstitial H, 4.9 Å into the amorphous Hf₀.₅Zr₀.₅O₂ from interface 2: O142, bonded to the added H, with bonds to two Hf, one H and one Zr", "HSE06": 2.36, "r²SCAN": 2.27, "PBEsol": 2.08}, {"member": "interstitial H, 1.4 Å into the amorphous Hf₀.₅Zr₀.₅O₂ from interface 3: O137, bonded to the added H, with bonds to two Hf, one H and one Zr", "note": "Another record of it has 1.88 in r²SCAN. Another record of it has 1.71 in PBEsol.", "HSE06": 1.9, "r²SCAN": 1.87, "PBEsol": 1.7}, {"member": "interstitial H, 1.0 Å into the amorphous Hf₀.₅Zr₀.₅O₂ from interface 3: O280, bonded to the added H, with bonds to one H, one Si and one Zr", "HSE06": 3.28, "r²SCAN": 3.19, "PBEsol": 2.99}, {"member": "interstitial H, 1.2 Å into the amorphous SiO₂ from interface 3: O145, 4.7 Å from the defect's centre, with bonds to one Hf, one Si and one Zr", "HSE06": 0.24, "r²SCAN": 0.22, "PBEsol": 0.19}, {"member": "interstitial H, 1.2 Å into the amorphous SiO₂ from interface 3: O210, bonded to the added H, with bonds to one H, one Si and one Zr", "HSE06": 3.4, "r²SCAN": 3.31, "PBEsol": 3.08}, {"member": "interstitial H, 2.8 Å into the amorphous SiO₂ from interface 3: O157, bonded to the added H, with bonds to one H, one Si and one Zr", "note": "Another record of it has 3.03 in HSE06. Another record of it has 2.94 in r²SCAN. Another record of it has 2.74 in PBEsol.", "HSE06": 3.05, "r²SCAN": 2.97, "PBEsol": 2.78}, {"member": "interstitial H, 2.8 Å into the amorphous SiO₂ from interface 3: O276, 2.7 Å from the defect's centre, with bonds to two Si", "HSE06": 0.44, "r²SCAN": 0.42, "PBEsol": 0.38}], "agreement": {"margin": 0.1, "all methods": {"on_each_member's_sign": {"agree": 7, "disagree": 0}, "on_each_pair's_order": {"agree": 20, "disagree": 0, "too_close_to_tell": 1}}, "r²SCAN against HSE06": {"on_each_member's_sign": {"agree": 7, "disagree": 0}, "on_each_pair's_order": {"agree": 21, "disagree": 0}, "mean_difference": -0.06, "mean_absolute_difference_as_percent_of_the_mean_size": 2.9, "mean_absolute_difference_in_changes_between_members_as_percent_of_their_mean_size": 2.5}, "PBEsol against HSE06": {"on_each_member's_sign": {"agree": 7, "disagree": 0}, "on_each_pair's_order": {"agree": 20, "disagree": 0, "too_close_to_tell": 1}, "mean_difference": -0.21, "mean_absolute_difference_as_percent_of_the_mean_size": 10.0, "mean_absolute_difference_in_changes_between_members_as_percent_of_their_mean_size": 8.3}}}, {"quantity": "the change that the defect makes in an atom's Zr 3d binding energy, in eV, with the defect in charge +1", "methods_and_checks": ["XPS binding energies by ΔSCF in VASP 6.6.1, with plane waves to 420 eV and PAW potentials, in the screened hybrid HSE06, the meta-GGA r²SCAN and the GGA PBEsol, each self-consistent. A binding energy is the total energy with one core electron taken from one atom, less the ground state's, with the atoms held. The valence electrons relax about the hole. The hole is spherical and has no spin, and the other core electrons are frozen, so there are no multiplets, spin–orbit splittings, satellites or widths. The structures were relaxed beforehand in our DFT code's HSE06. The runs have the one k-point (¼, ¼, ¼). The electron leaves the cell, and the hole's periodic images are removed by this study's own solution of Komsa and Pasquarello's model, with the layers' calculated optical permittivities. That leaves a lone hole at its nearest interface, with the thick layer on each side going on for ever, and with any layer of under 8.5 Å between them as it is. No layer has free carriers. The defect has the lowest form that a search found near its site, from starts that were built by rule or proposed by learned potentials. It's named as it was built, and its bonds show what it became. Only a few of the added and near atoms have a hole. Most near ones were picked for a bond to an added atom or for the largest change of their potential in our DFT code, so they aren't typical. Each charge has the spin that a search for lower electronic states found in our DFT code, and keeps it with the hole. Of the charges that stayed at the defect, those given are up to three that HSE06 has lowest as the Fermi level crosses the gap of Si, with the one at its top, and the neutral one of a bare O vacancy. None under −4 was tried, and those over +4 only for some impurities and added protons. The defect's own images are removed by that model too, with static permittivities, and its cell is lined up with the clean stack at the far atoms. Each binding energy is calculated as a difference from the same line in a gas. A shift uses no measured value. The valence edge of Si is its bulk's, at the layer's middle in the clean stack, in each functional's own bands, and a crystal's includes spin–orbit coupling. Its distance from this cell's last filled level is our DFT code's, with r²SCAN's for PBEsol. A measurement from the Fermi level is higher by that level's height over the edge. Against measurements, this study's HSE06 values (r²SCAN's at metals) were off on average by 0.32 eV (28.4%) in 55 shifts of atoms at interfaces or defects (with the right sign in 50 of the 51 of 0.3 eV or more), 0.33 eV (12.1%) in 16 shifts between layers (with the right sign in 16 of the 16 of 0.3 eV or more) and 0.42 eV (42% of a typical shift of 1 eV) in 38 lines counted from another element's or from a metal's Fermi level. Our marks are 25% with nine right signs in ten for each of the first two groups, and 0.5 eV for the third. By those, the first misses. Without GeO₂'s values, whose miss led us to change Ge's PAW file, the first group was 0.29 eV (26.6%) off, and the first misses. 49 more measured values have no calculated one. A measured peak's assignment to a bonding is itself often inferred, and some were measured on another shell, as Ga's and Ge's 3d. As a test of the frozen core, HSE06's shifts between gas molecules were set against all-electron ΔSCF in PySCF: Zr 3d was, in one shift, 0.09 eV (4%) too large. Each value is one atom's, in one small model, and atoms of one bonding differ by a few tenths of an eV in a glass. The core is frozen but for the hole."], "members": [{"member": "interstitial H, 4.9 Å into the amorphous Hf₀.₅Zr₀.₅O₂ from interface 2: Zr283, 4.4 Å from the defect's centre, with bonds to six O", "HSE06": 0.14, "r²SCAN": 0.12, "PBEsol": 0.11}, {"member": "interstitial H, 1.4 Å into the amorphous Hf₀.₅Zr₀.₅O₂ from interface 3: Zr174, 4.2 Å from the defect's centre, with bonds to six O", "note": "Going by the potential at this atom in our DFT code's HSE06, a cell of twice the area would add +0.10 eV to its line.", "HSE06": -0.22, "r²SCAN": -0.22, "PBEsol": -0.22}, {"member": "interstitial H, 1.4 Å into the amorphous Hf₀.₅Zr₀.₅O₂ from interface 3: Zr148, 2.9 Å from the defect's centre, with bonds to seven O", "HSE06": 0.11, "r²SCAN": 0.09, "PBEsol": 0.06}], "agreement": {"margin": 0.1, "all methods": {"on_each_member's_sign": {"agree": 2, "disagree": 0, "too_close_to_tell": 1}, "on_each_pair's_order": {"agree": 2, "disagree": 0, "too_close_to_tell": 1}}, "r²SCAN against HSE06": {"on_each_member's_sign": {"agree": 2, "disagree": 0, "too_close_to_tell": 1}, "on_each_pair's_order": {"agree": 2, "disagree": 0, "too_close_to_tell": 1}, "mean_difference": -0.0133, "mean_absolute_difference_as_percent_of_the_mean_size": 8.5, "mean_absolute_difference_in_changes_between_members_as_percent_of_their_mean_size": 5.6}, "PBEsol against HSE06": {"on_each_member's_sign": {"agree": 2, "disagree": 0, "too_close_to_tell": 1}, "on_each_pair's_order": {"agree": 2, "disagree": 0, "too_close_to_tell": 1}, "mean_difference": -0.0267, "mean_absolute_difference_as_percent_of_the_mean_size": 17.0, "mean_absolute_difference_in_changes_between_members_as_percent_of_their_mean_size": 13.9}}}, {"quantity": "the change that the defect makes in an atom's Hf 4f binding energy, in eV, with the defect in charge −1", "methods_and_checks": ["XPS binding energies by ΔSCF in VASP 6.6.1, with plane waves to 420 eV and PAW potentials, in the screened hybrid HSE06, the meta-GGA r²SCAN and the GGA PBEsol, each self-consistent. A binding energy is the total energy with one core electron taken from one atom, less the ground state's, with the atoms held. The valence electrons relax about the hole. The hole is spherical and has no spin, and the other core electrons are frozen, so there are no multiplets, spin–orbit splittings, satellites or widths. The structures were relaxed beforehand in our DFT code's HSE06. The runs have the one k-point (¼, ¼, ¼). The electron leaves the cell, and the hole's periodic images are removed by this study's own solution of Komsa and Pasquarello's model, with the layers' calculated optical permittivities. That leaves a lone hole at its nearest interface, with the thick layer on each side going on for ever, and with any layer of under 8.5 Å between them as it is. No layer has free carriers. The defect has the lowest form that a search found near its site, from starts that were built by rule or proposed by learned potentials. It's named as it was built, and its bonds show what it became. Only a few of the added and near atoms have a hole. Most near ones were picked for a bond to an added atom or for the largest change of their potential in our DFT code, so they aren't typical. Each charge has the spin that a search for lower electronic states found in our DFT code, and keeps it with the hole. Of the charges that stayed at the defect, those given are up to three that HSE06 has lowest as the Fermi level crosses the gap of Si, with the one at its top, and the neutral one of a bare O vacancy. None under −4 was tried, and those over +4 only for some impurities and added protons. The defect's own images are removed by that model too, with static permittivities, and its cell is lined up with the clean stack at the far atoms. Each binding energy is calculated as a difference from the same line in a gas. A shift uses no measured value. The valence edge of Si is its bulk's, at the layer's middle in the clean stack, in each functional's own bands, and a crystal's includes spin–orbit coupling. Its distance from this cell's last filled level is our DFT code's, with r²SCAN's for PBEsol. A measurement from the Fermi level is higher by that level's height over the edge. Against measurements, this study's HSE06 values (r²SCAN's at metals) were off on average by 0.32 eV (28.4%) in 55 shifts of atoms at interfaces or defects (with the right sign in 50 of the 51 of 0.3 eV or more), 0.33 eV (12.1%) in 16 shifts between layers (with the right sign in 16 of the 16 of 0.3 eV or more) and 0.42 eV (42% of a typical shift of 1 eV) in 38 lines counted from another element's or from a metal's Fermi level. Our marks are 25% with nine right signs in ten for each of the first two groups, and 0.5 eV for the third. By those, the first misses. Without GeO₂'s values, whose miss led us to change Ge's PAW file, the first group was 0.29 eV (26.6%) off, and the first misses. 49 more measured values have no calculated one. A measured peak's assignment to a bonding is itself often inferred, and some were measured on another shell, as Ga's and Ge's 3d. As a test of the frozen core, HSE06's shifts between gas molecules were set against all-electron ΔSCF in PySCF: Hf 4f was, on average over 3 shifts, 0.29 eV (21%) too large. Each value is one atom's, in one small model, and atoms of one bonding differ by a few tenths of an eV in a glass. The core is frozen but for the hole."], "members": [{"member": "interstitial H, 4.7 Å into the amorphous Hf₀.₅Zr₀.₅O₂ from interface 3: Hf204, bonded to the added H, with bonds to five O and one H", "HSE06": -0.2, "r²SCAN": -0.18, "PBEsol": -0.18}, {"member": "interstitial H, 4.4 Å into the amorphous Hf₀.₅Zr₀.₅O₂ from interface 3: Hf123, bonded to the added H, with bonds to six O and one H", "note": "With the defect in charge −1, 5 bonds beyond the defect's own atoms have formed or broken, so the changes include a rearrangement of the stack. Going by the potential at this atom in our DFT code's HSE06, a cell of twice the area would add -0.15 eV to its line.", "PBEsol": -0.4}, {"member": "interstitial H, 1.8 Å into the amorphous Hf₀.₅Zr₀.₅O₂ from interface 3: Hf126, bonded to the added H, with bonds to six O and one H", "note": "With the defect in charge −1, O137 lies 1.4 Å from its own site in the clean stack; 7 bonds beyond the defect's own atoms have formed or broken, so the changes include a rearrangement of the stack.", "HSE06": -0.24, "r²SCAN": -0.21, "PBEsol": -0.18}, {"member": "interstitial H, 1.6 Å into the amorphous Hf₀.₅Zr₀.₅O₂ from interface 3: Hf204, bonded to the added H, with bonds to five O and one H", "note": "With the defect in charge −1, 4 bonds beyond the defect's own atoms have formed or broken, so the changes include a rearrangement of the stack.", "HSE06": -0.78, "r²SCAN": -0.71, "PBEsol": -0.66}, {"member": "interstitial H, 1.8 Å into the amorphous SiO₂ from interface 3: Hf266, bonded to the added H, with bonds to six O and one H", "HSE06": -1.17, "r²SCAN": -1.09, "PBEsol": -1.02}]}, {"quantity": "the change that the defect makes in an atom's O 1s binding energy, in eV, with the defect in charge −1", "methods_and_checks": ["XPS binding energies by ΔSCF in VASP 6.6.1, with plane waves to 420 eV and PAW potentials, in the screened hybrid HSE06, the meta-GGA r²SCAN and the GGA PBEsol, each self-consistent. A binding energy is the total energy with one core electron taken from one atom, less the ground state's, with the atoms held. The valence electrons relax about the hole. The hole is spherical and has no spin, and the other core electrons are frozen, so there are no multiplets, spin–orbit splittings, satellites or widths. The structures were relaxed beforehand in our DFT code's HSE06. The runs have the one k-point (¼, ¼, ¼). The electron leaves the cell, and the hole's periodic images are removed by this study's own solution of Komsa and Pasquarello's model, with the layers' calculated optical permittivities. That leaves a lone hole at its nearest interface, with the thick layer on each side going on for ever, and with any layer of under 8.5 Å between them as it is. No layer has free carriers. The defect has the lowest form that a search found near its site, from starts that were built by rule or proposed by learned potentials. It's named as it was built, and its bonds show what it became. Only a few of the added and near atoms have a hole. Most near ones were picked for a bond to an added atom or for the largest change of their potential in our DFT code, so they aren't typical. Each charge has the spin that a search for lower electronic states found in our DFT code, and keeps it with the hole. Of the charges that stayed at the defect, those given are up to three that HSE06 has lowest as the Fermi level crosses the gap of Si, with the one at its top, and the neutral one of a bare O vacancy. None under −4 was tried, and those over +4 only for some impurities and added protons. The defect's own images are removed by that model too, with static permittivities, and its cell is lined up with the clean stack at the far atoms. Each binding energy is calculated as a difference from the same line in a gas, and put on an absolute scale by the measured O 1s at 539.9 eV in H₂O (as given in Huang, J. Chem. Theory Comput., 20, 7990, 2024). A shift uses no measured value. The valence edge of Si is its bulk's, at the layer's middle in the clean stack, in each functional's own bands, and a crystal's includes spin–orbit coupling. Its distance from this cell's last filled level is our DFT code's, with r²SCAN's for PBEsol. A measurement from the Fermi level is higher by that level's height over the edge. Against measurements, this study's HSE06 values (r²SCAN's at metals) were off on average by 0.32 eV (28.4%) in 55 shifts of atoms at interfaces or defects (with the right sign in 50 of the 51 of 0.3 eV or more), 0.33 eV (12.1%) in 16 shifts between layers (with the right sign in 16 of the 16 of 0.3 eV or more) and 0.42 eV (42% of a typical shift of 1 eV) in 38 lines counted from another element's or from a metal's Fermi level. Our marks are 25% with nine right signs in ten for each of the first two groups, and 0.5 eV for the third. By those, the first misses. Without GeO₂'s values, whose miss led us to change Ge's PAW file, the first group was 0.29 eV (26.6%) off, and the first misses. 49 more measured values have no calculated one. A measured peak's assignment to a bonding is itself often inferred, and some were measured on another shell, as Ga's and Ge's 3d. Of the shifts in the first two groups, O's 12 were 0.50 eV (32.1%) off. As a test of the frozen core, HSE06's shifts between gas molecules were set against all-electron ΔSCF in PySCF: O 1s was, on average over 15 shifts, 0.02 eV (1%) off. Each value is one atom's, in one small model, and atoms of one bonding differ by a few tenths of an eV in a glass. The core is frozen but for the hole."], "members": [{"member": "interstitial H, 4.7 Å into the amorphous Hf₀.₅Zr₀.₅O₂ from interface 3: O142, 4.1 Å from the defect's centre, with bonds to two Hf and one Zr", "HSE06": -0.21, "r²SCAN": -0.2, "PBEsol": -0.19}, {"member": "interstitial H, 4.4 Å into the amorphous Hf₀.₅Zr₀.₅O₂ from interface 3: O137, 3.5 Å from the defect's centre, with bonds to two Hf and one Zr", "note": "With the defect in charge −1, 5 bonds beyond the defect's own atoms have formed or broken, so the changes include a rearrangement of the stack. Going by the potential at this atom in our DFT code's HSE06, a cell of twice the area would add -0.12 eV to its line."}, {"member": "interstitial H, 1.8 Å into the amorphous Hf₀.₅Zr₀.₅O₂ from interface 3: O137, 2.4 Å from the defect's centre, with bonds to two Hf and two Zr", "note": "With the defect in charge −1, O137 lies 1.4 Å from its own site in the clean stack; 7 bonds beyond the defect's own atoms have formed or broken, so the changes include a rearrangement of the stack.", "HSE06": 0.1, "r²SCAN": 0.09, "PBEsol": 0.15}, {"member": "interstitial H, 1.6 Å into the amorphous Hf₀.₅Zr₀.₅O₂ from interface 3: O280, 2.4 Å from the defect's centre, with bonds to one Si and one Zr", "note": "With the defect in charge −1, 4 bonds beyond the defect's own atoms have formed or broken, so the changes include a rearrangement of the stack.", "HSE06": -0.4, "PBEsol": -0.35}, {"member": "interstitial H, 1.8 Å into the amorphous SiO₂ from interface 3: O157, 5.1 Å from the defect's centre, with bonds to one Si and one Zr", "r²SCAN": -0.34}, {"member": "interstitial H, 2.2 Å into the amorphous SiO₂ from interface 3: O145, 2.4 Å from the defect's centre, with bonds to one Hf and one Zr", "HSE06": -2.18, "r²SCAN": -2.12, "PBEsol": -1.96}, {"member": "interstitial H, 2.2 Å into the amorphous SiO₂ from interface 3: O210, 4.9 Å from the defect's centre, with bonds to one Si and one Zr", "HSE06": -0.19, "r²SCAN": -0.17, "PBEsol": -0.14}, {"member": "interstitial H, 2.5 Å into the amorphous SiO₂ from interface 3: O157, 3.1 Å from the defect's centre, with bonds to one Si and one Zr", "note": "With the defect in charge −1, O276 lies 1.6 Å from its own site in the clean stack.", "HSE06": -0.02, "r²SCAN": -0.04, "PBEsol": -0.03}, {"member": "interstitial H, 2.5 Å into the amorphous SiO₂ from interface 3: O276, 2.3 Å from the defect's centre, with bonds to two Si", "note": "With the defect in charge −1, O276 lies 1.6 Å from its own site in the clean stack."}]}, {"quantity": "the change that the defect makes in an atom's Zr 3d binding energy, in eV, with the defect in charge −1", "methods_and_checks": ["XPS binding energies by ΔSCF in VASP 6.6.1, with plane waves to 420 eV and PAW potentials, in the screened hybrid HSE06, the meta-GGA r²SCAN and the GGA PBEsol, each self-consistent. A binding energy is the total energy with one core electron taken from one atom, less the ground state's, with the atoms held. The valence electrons relax about the hole. The hole is spherical and has no spin, and the other core electrons are frozen, so there are no multiplets, spin–orbit splittings, satellites or widths. The structures were relaxed beforehand in our DFT code's HSE06. The runs have the one k-point (¼, ¼, ¼). The electron leaves the cell, and the hole's periodic images are removed by this study's own solution of Komsa and Pasquarello's model, with the layers' calculated optical permittivities. That leaves a lone hole at its nearest interface, with the thick layer on each side going on for ever, and with any layer of under 8.5 Å between them as it is. No layer has free carriers. The defect has the lowest form that a search found near its site, from starts that were built by rule or proposed by learned potentials. It's named as it was built, and its bonds show what it became. Only a few of the added and near atoms have a hole. Most near ones were picked for a bond to an added atom or for the largest change of their potential in our DFT code, so they aren't typical. Each charge has the spin that a search for lower electronic states found in our DFT code, and keeps it with the hole. Of the charges that stayed at the defect, those given are up to three that HSE06 has lowest as the Fermi level crosses the gap of Si, with the one at its top, and the neutral one of a bare O vacancy. None under −4 was tried, and those over +4 only for some impurities and added protons. The defect's own images are removed by that model too, with static permittivities, and its cell is lined up with the clean stack at the far atoms. Each binding energy is calculated as a difference from the same line in a gas. A shift uses no measured value. The valence edge of Si is its bulk's, at the layer's middle in the clean stack, in each functional's own bands, and a crystal's includes spin–orbit coupling. Its distance from this cell's last filled level is our DFT code's, with r²SCAN's for PBEsol. A measurement from the Fermi level is higher by that level's height over the edge. Against measurements, this study's HSE06 values (r²SCAN's at metals) were off on average by 0.32 eV (28.4%) in 55 shifts of atoms at interfaces or defects (with the right sign in 50 of the 51 of 0.3 eV or more), 0.33 eV (12.1%) in 16 shifts between layers (with the right sign in 16 of the 16 of 0.3 eV or more) and 0.42 eV (42% of a typical shift of 1 eV) in 38 lines counted from another element's or from a metal's Fermi level. Our marks are 25% with nine right signs in ten for each of the first two groups, and 0.5 eV for the third. By those, the first misses. Without GeO₂'s values, whose miss led us to change Ge's PAW file, the first group was 0.29 eV (26.6%) off, and the first misses. 49 more measured values have no calculated one. A measured peak's assignment to a bonding is itself often inferred, and some were measured on another shell, as Ga's and Ge's 3d. As a test of the frozen core, HSE06's shifts between gas molecules were set against all-electron ΔSCF in PySCF: Zr 3d was, in one shift, 0.09 eV (4%) too large. Each value is one atom's, in one small model, and atoms of one bonding differ by a few tenths of an eV in a glass. The core is frozen but for the hole."], "members": [{"member": "interstitial H, 4.7 Å into the amorphous Hf₀.₅Zr₀.₅O₂ from interface 3: Zr283, bonded to the added H, with bonds to six O and one H", "HSE06": -0.49, "r²SCAN": -0.43, "PBEsol": -0.41}, {"member": "interstitial H, 4.4 Å into the amorphous Hf₀.₅Zr₀.₅O₂ from interface 3: Zr174, bonded to the added H, with bonds to five O and one H", "note": "With the defect in charge −1, 5 bonds beyond the defect's own atoms have formed or broken, so the changes include a rearrangement of the stack."}, {"member": "interstitial H, 1.8 Å into the amorphous Hf₀.₅Zr₀.₅O₂ from interface 3: Zr148, bonded to the added H, with bonds to six O and one H", "note": "With the defect in charge −1, O137 lies 1.4 Å from its own site in the clean stack; 7 bonds beyond the defect's own atoms have formed or broken, so the changes include a rearrangement of the stack.", "HSE06": -0.48, "r²SCAN": -0.42, "PBEsol": -0.38}]}, {"quantity": "the change that the defect makes in an atom's Si 2p binding energy, in eV, with the defect in charge −1", "methods_and_checks": ["XPS binding energies by ΔSCF in VASP 6.6.1, with plane waves to 420 eV and PAW potentials, in the screened hybrid HSE06, the meta-GGA r²SCAN and the GGA PBEsol, each self-consistent. A binding energy is the total energy with one core electron taken from one atom, less the ground state's, with the atoms held. The valence electrons relax about the hole. The hole is spherical and has no spin, and the other core electrons are frozen, so there are no multiplets, spin–orbit splittings, satellites or widths. The structures were relaxed beforehand in our DFT code's HSE06. The runs have the one k-point (¼, ¼, ¼). The electron leaves the cell, and the hole's periodic images are removed by this study's own solution of Komsa and Pasquarello's model, with the layers' calculated optical permittivities. That leaves a lone hole at its nearest interface, with the thick layer on each side going on for ever, and with any layer of under 8.5 Å between them as it is. No layer has free carriers. The defect has the lowest form that a search found near its site, from starts that were built by rule or proposed by learned potentials. It's named as it was built, and its bonds show what it became. Only a few of the added and near atoms have a hole. Most near ones were picked for a bond to an added atom or for the largest change of their potential in our DFT code, so they aren't typical. Each charge has the spin that a search for lower electronic states found in our DFT code, and keeps it with the hole. Of the charges that stayed at the defect, those given are up to three that HSE06 has lowest as the Fermi level crosses the gap of Si, with the one at its top, and the neutral one of a bare O vacancy. None under −4 was tried, and those over +4 only for some impurities and added protons. The defect's own images are removed by that model too, with static permittivities, and its cell is lined up with the clean stack at the far atoms. Each binding energy is calculated as a difference from the same line in a gas, and put on an absolute scale by the measured Si 2p at 107.3 eV in SiH₄ (as given in Ozaki, arXiv:1607.05544, 2016). A shift uses no measured value. The valence edge of Si is its bulk's, at the layer's middle in the clean stack, in each functional's own bands, and a crystal's includes spin–orbit coupling. Its distance from this cell's last filled level is our DFT code's, with r²SCAN's for PBEsol. A measurement from the Fermi level is higher by that level's height over the edge. Against measurements, this study's HSE06 values (r²SCAN's at metals) were off on average by 0.32 eV (28.4%) in 55 shifts of atoms at interfaces or defects (with the right sign in 50 of the 51 of 0.3 eV or more), 0.33 eV (12.1%) in 16 shifts between layers (with the right sign in 16 of the 16 of 0.3 eV or more) and 0.42 eV (42% of a typical shift of 1 eV) in 38 lines counted from another element's or from a metal's Fermi level. Our marks are 25% with nine right signs in ten for each of the first two groups, and 0.5 eV for the third. By those, the first misses. Without GeO₂'s values, whose miss led us to change Ge's PAW file, the first group was 0.29 eV (26.6%) off, and the first misses. 49 more measured values have no calculated one. A measured peak's assignment to a bonding is itself often inferred, and some were measured on another shell, as Ga's and Ge's 3d. Of the shifts in the first two groups, Si's 36 were 0.20 eV (10.8%) off. As a test of the frozen core, HSE06's shifts between gas molecules were set against all-electron ΔSCF in PySCF: Si 2p was, on average over 5 shifts, 0.26 eV (12%) too large. Each value is one atom's, in one small model, and atoms of one bonding differ by a few tenths of an eV in a glass. The core is frozen but for the hole."], "members": [{"member": "interstitial H, 1.6 Å into the amorphous Hf₀.₅Zr₀.₅O₂ from interface 3: Si198, 2.5 Å from the defect's centre, with bonds to four O", "note": "With the defect in charge −1, 4 bonds beyond the defect's own atoms have formed or broken, so the changes include a rearrangement of the stack.", "HSE06": -0.25, "r²SCAN": -0.25}, {"member": "interstitial H, 1.8 Å into the amorphous SiO₂ from interface 3: Si203, 4.3 Å from the defect's centre, with bonds to four O", "HSE06": -0.44, "r²SCAN": -0.41, "PBEsol": -0.37}, {"member": "interstitial H, 2.2 Å into the amorphous SiO₂ from interface 3: Si198, bonded to the added H, with bonds to three O and one H", "HSE06": -1.16, "r²SCAN": -1.12, "PBEsol": -1.04}, {"member": "interstitial H, 2.5 Å into the amorphous SiO₂ from interface 3: Si131, bonded to the added H, with bonds to three O and one H", "note": "With the defect in charge −1, O276 lies 1.6 Å from its own site in the clean stack."}]}, {"quantity": "the change that the defect makes in an atom's Si 2p binding energy, in eV, with the defect in charge +1", "methods_and_checks": ["XPS binding energies by ΔSCF in VASP 6.6.1, with plane waves to 420 eV and PAW potentials, in the screened hybrid HSE06, the meta-GGA r²SCAN and the GGA PBEsol, each self-consistent. A binding energy is the total energy with one core electron taken from one atom, less the ground state's, with the atoms held. The valence electrons relax about the hole. The hole is spherical and has no spin, and the other core electrons are frozen, so there are no multiplets, spin–orbit splittings, satellites or widths. The structures were relaxed beforehand in our DFT code's HSE06. The runs have the one k-point (¼, ¼, ¼). The electron leaves the cell, and the hole's periodic images are removed by this study's own solution of Komsa and Pasquarello's model, with the layers' calculated optical permittivities. That leaves a lone hole at its nearest interface, with the thick layer on each side going on for ever, and with any layer of under 8.5 Å between them as it is. No layer has free carriers. The defect has the lowest form that a search found near its site, from starts that were built by rule or proposed by learned potentials. It's named as it was built, and its bonds show what it became. Only a few of the added and near atoms have a hole. Most near ones were picked for a bond to an added atom or for the largest change of their potential in our DFT code, so they aren't typical. Each charge has the spin that a search for lower electronic states found in our DFT code, and keeps it with the hole. Of the charges that stayed at the defect, those given are up to three that HSE06 has lowest as the Fermi level crosses the gap of Si, with the one at its top, and the neutral one of a bare O vacancy. None under −4 was tried, and those over +4 only for some impurities and added protons. The defect's own images are removed by that model too, with static permittivities, and its cell is lined up with the clean stack at the far atoms. Each binding energy is calculated as a difference from the same line in a gas, and put on an absolute scale by the measured Si 2p at 107.3 eV in SiH₄ (as given in Ozaki, arXiv:1607.05544, 2016). A shift uses no measured value. The valence edge of Si is its bulk's, at the layer's middle in the clean stack, in each functional's own bands, and a crystal's includes spin–orbit coupling. Its distance from this cell's last filled level is our DFT code's, with r²SCAN's for PBEsol. A measurement from the Fermi level is higher by that level's height over the edge. Against measurements, this study's HSE06 values (r²SCAN's at metals) were off on average by 0.32 eV (28.4%) in 55 shifts of atoms at interfaces or defects (with the right sign in 50 of the 51 of 0.3 eV or more), 0.33 eV (12.1%) in 16 shifts between layers (with the right sign in 16 of the 16 of 0.3 eV or more) and 0.42 eV (42% of a typical shift of 1 eV) in 38 lines counted from another element's or from a metal's Fermi level. Our marks are 25% with nine right signs in ten for each of the first two groups, and 0.5 eV for the third. By those, the first misses. Without GeO₂'s values, whose miss led us to change Ge's PAW file, the first group was 0.29 eV (26.6%) off, and the first misses. 49 more measured values have no calculated one. A measured peak's assignment to a bonding is itself often inferred, and some were measured on another shell, as Ga's and Ge's 3d. Of the shifts in the first two groups, Si's 36 were 0.20 eV (10.8%) off. As a test of the frozen core, HSE06's shifts between gas molecules were set against all-electron ΔSCF in PySCF: Si 2p was, on average over 5 shifts, 0.26 eV (12%) too large. Each value is one atom's, in one small model, and atoms of one bonding differ by a few tenths of an eV in a glass. The core is frozen but for the hole."], "members": [{"member": "interstitial H, 1.0 Å into the amorphous Hf₀.₅Zr₀.₅O₂ from interface 3: Si198, 2.2 Å from the defect's centre, with bonds to four O", "HSE06": 1.11}, {"member": "interstitial H, 1.2 Å into the amorphous SiO₂ from interface 3: Si198, 4.1 Å from the defect's centre, with bonds to four O", "HSE06": 0.3, "r²SCAN": 0.26}, {"member": "interstitial H, 2.8 Å into the amorphous SiO₂ from interface 3: Si131, 3.9 Å from the defect's centre, with bonds to four O", "HSE06": 0.3, "r²SCAN": 0.28, "PBEsol": 0.27}, {"member": "interstitial H, 2.8 Å into the amorphous SiO₂ from interface 3: Si203, 2.3 Å from the defect's centre, with bonds to four O", "HSE06": 1.0, "r²SCAN": 0.95, "PBEsol": 0.86}]}]}